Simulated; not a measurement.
{"formula": "K3AlF6", "space_group": "I4/m", "property": "an error bar on a formation energy", "method": {"name": "BEEF-vdW's ensemble, starting from the crystal as relaxed in r²SCAN", "program": "VASP 6.6.1", "settings": {"compare": "elements"}, "run_in": "BEEF-vdW", "as_run": ["Energies in BEEF-vdW, by VASP. Each spread is one standard deviation over its ensemble of functionals, with the structures and densities held.", "The crystal was relaxed again in BEEF-vdW, and its volume grew by 9.2%."], "by_quantity": ["formation energy: BEEF-vdW, with its ensemble's spread"], "in_general": "The crystal, its elements and competing phases are relaxed in BEEF-vdW, which has an ensemble of variants (Wellendorff et al., 2012). All variants are GGAs with the same dispersion, so their spread misses shared errors. Of our 124 nonmagnetic compounds, 65% had a measured enthalpy within one spread. BEEF-vdW's formation enthalpies averaged 0.18 eV per atom too shallow for insulators, 0.12 for carbides, nitrides and borides, and about right for intermetallics. VASP gives the energies, their parts, forces and stresses, and ASE makes the ensemble's members from the parts. Our own scripts step the structures to their minima, take differences between phases, and work out the members' spread and shares.", "caveats": ["This is β-K₃AlF₆, which is stable only when hot. The form at room temperature is a far larger superstructure, with other rotations of the AlF₆ octahedra."]}, "notes": ["Energies in BEEF-vdW, by VASP. Each spread is one standard deviation over its ensemble of functionals, with the structures and densities held.", "It wasn't set against any competing phase."], "caution": "Some of these results are doubtful; see the notes after them.", "values": {"formation_energy_in_BEEF-vdW_in_eV_per_atom": "-3.305 (relaxed again to a volume 9% larger than its ground state's)", "spread_of_the_formation_energy_over_BEEF-vdW's_ensemble_in_eV_per_atom": "0.255 (relaxed again to a volume 9% larger than its ground state's)"}, "structure": {"cell": {"a": 13.263, "c": 8.573}, "sites": [["K", "2a", 0, 0, 0], ["K", "4d", 0, 0.5, 0.25], ["K", "8h", 0.2373, 0.4108, 0], ["K", "16i", 0.1044, 0.2172, 0.228], ["Al", "2b", 0, 0, 0.5], ["Al", "8h", 0.0925, 0.696, 0], ["F", "4e", 0, 0, 0.2908], ["F", "8h", 0.0364, 0.3529, 0], ["F", "8h", 0.0405, 0.8208, 0], ["F", "8h", 0.1416, 0.571, 0], ["F", "8h", 0.2195, 0.7495, 0], ["F", "8h", 0.3763, 0.5619, 0], ["F", "16i", 0.0938, 0.6976, 0.2125]], "relaxed_in": "r²SCAN", "starting_structure": "a calculated one from the Materials Project"}, "notes_on_the_results": {"notes": ["The crystal was relaxed again in BEEF-vdW, and its volume grew by 9.2%.", "Formation energy: −3.305 eV per atom, with a spread of 0.255, from bcc K (space group Im-3m), fcc Al (space group Fm-3m) and F₂ molecules.", "In BEEF-vdW the crystal relaxed again to a volume 9% larger than its ground state's. So a difference from a value for the ground state's structure may be partly the structure's."], "on_the_method": {"uncertainty_of_the_calculation": {"formation energy": "0.25 eV per atom"}}}, "run_times": {"this_calculation": ["VASP, BEEF-vdW single point, 2 runs (50 atoms): 2.5 min (3×3×3 k-mesh, light settings) and 6.1 min (32 k-points) on 32 vCPUs (AMD EPYC).", "The learned potential PET-OMat, finite-difference Hessian to precondition DFT's relaxation (50 atoms): 13 s on 4 vCPUs (Intel Xeon).", "VASP, BEEF-vdW relaxation (50 atoms, 3×3×3 k-mesh, 6 steps): 26 min on 32 vCPUs (AMD EPYC).", "VASP, BEEF-vdW single point with its error ensemble (50 atoms, 32 k-points): 6.8 min on 32 vCPUs (AMD EPYC).", "VASP, BEEF-vdW single point with its error ensemble, 3 runs: from 16 s (1 atom, 19×19×19 k-mesh) to 3.0 min (2 atoms, 1 k-point) on 16 vCPUs, summing to 3.6 min.", "Together these used 23 vCPU-hours."]}}